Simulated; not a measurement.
{"formula": "Li2ZnSnSe4", "space_group": "Pc", "property": "an insulator's quasiparticle gap, as photoemission measures it", "method": {"name": "G₀W₀, starting from the crystal as relaxed in r²SCAN", "program": "dft", "settings": {"start": "r²SCAN"}, "as_run": ["G₀W₀ from r²SCAN, by the DFT code, on the structure that r²SCAN relaxed in the DFT code, with the screening's full dependence on frequency and without spin–orbit coupling or phonons."], "by_quantity": ["band gap, least direct gap: G₀W₀ from r²SCAN"], "in_general": "One step of many-body perturbation theory corrects a starting functional's band edges for screened exchange and correlation. Excitons, phonons and spin–orbit coupling, which usually lower absorption edges, are left out. Started from r²SCAN it averaged 0.1 eV above 24 simple solids' measured gaps, and started from HSE06 0.3, scattering by 0.2. From r²SCAN, shallow filled d levels left gaps too narrow, by 1.4 eV in CuCl and 0.5 in ZnO, probably partly because our basis is incomplete. The DFT code calculates the quasiparticle levels. Our own scripts extrapolate them in plane waves and k-points, interpolate the corrections onto the crystal's denser bands, and for heavy atoms may estimate spin–orbit coupling from its effect in r²SCAN."}, "notes": ["G₀W₀ from r²SCAN, by the DFT code, on the structure that r²SCAN relaxed in the DFT code, with the screening's full dependence on frequency and without spin–orbit coupling or phonons."], "structure": {"cell": {"a": 6.732, "b": 7.068, "c": 10.738, "beta": 128.78}, "sites": [["Li", "2a", 0, 0.1598, 0], ["Li", "2a", 0.2534, 0.335, 0.755], ["Zn", "2a", 0.7475, 0.3249, 0.2509], ["Sn", "2a", 0.4995, 0.1729, 0.5028], ["Se", "2a", 0.1166, 0.1822, 0.4982], ["Se", "2a", 0.382, 0.3277, 0.2515], ["Se", "2a", 0.6275, 0.1673, 0.0086], ["Se", "2a", 0.8689, 0.3455, 0.7507]], "relaxed_in": "r²SCAN", "starting_structure": "a measured one from the Crystallography Open Database"}, "values": {"band_gap_by_G₀W₀_from_r²SCAN_in_eV": 3.11, "least_direct_gap_by_G₀W₀_from_r²SCAN_in_eV": 3.11, "excess_of_the_least_direct_gap_over_the_band_gap_by_G₀W₀_from_r²SCAN_in_eV": 0}, "notes_on_the_results": {"notes": ["Band gap by G₀W₀: 3.11 eV, direct, at Γ.", "In r²SCAN, G₀W₀'s two edge states lie 2.07 eV apart. With bare exact exchange in place of r²SCAN's exchange and correlation they would lie 8.2 eV apart, so screening takes back 5.1 eV. The quasiparticles' weights Z are 0.77 at the top and 0.79 at the bottom.", "Convergence: 16 k-points, with the screening and the empty bands cut off at 100 eV, give an unconverged 3.07 eV. Extrapolating the mesh, from 8 and 16 points, changes that by +0.03 eV. Extrapolating the basis, by runs with harder PAW files and cutoffs of up to 260 eV on a coarser mesh, and by a remainder that is fitted to higher cutoffs in small cells, changes it by +0.01 eV. The numerical error is about ±0.06 eV, mostly from the basis.", "Spin–orbit coupling narrows r²SCAN's gap by 0.10 eV, and with its effect on each edge G₀W₀ would give about 3.01 eV."], "on_the_method": {"caveats": ["The numerical error is about ±0.06 eV, mostly from the basis."], "uncertainty_of_the_calculation": {"band gap": "0.06 eV"}}}, "run_times": {"this_calculation": ["G₀W₀@r²SCAN quasiparticle energies with their ground state, 3 runs (16 atoms): from 20 s (2 k-points, 2,029 bands, 165 eV screening cutoff) to 56 s (16 k-points, 1,000 bands, 100 eV screening cutoff) on 16 vCPUs (AMD EPYC), summing to 1.7 min.", "G₀W₀@r²SCAN quasiparticle energies with their ground state, 2 runs (16 atoms, 2 k-points): 12 s (1,000 bands, 100 eV screening cutoff) and 21 s (1,085 bands, 105 eV screening cutoff) on 4 vCPUs (AMD EPYC).", "G₀W₀@r²SCAN quasiparticle energies with their ground state (16 atoms, 2 k-points, 3,904 bands, 260 eV screening cutoff): 26 s on 60 vCPUs (AMD EPYC).", "r²SCAN single point with band energies (16 atoms, 36 k-points, bands at 3 k-points): 34 s on 4 vCPUs (Intel Xeon).", "r²SCAN+SOC single point with band energies (16 atoms, 36 k-points, with a search for the band edges over many further k-points): 34 s on 16 vCPUs (AMD EPYC).", "Together these used 67 vCPU-minutes."]}}